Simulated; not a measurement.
{"formula": "SiSe2", "space_group": "P2_1/c", "property": "lattice thermal conductivity", "of": {"temperature_K": 300}, "method": {"name": "the phonons' Boltzmann equation with three-phonon, four-phonon and isotope scattering, and wave-like tunnelling between branches, on forces from r²SCAN+rVV10", "program": "The DFT code, phono3py 4.13 and FourPhonon 1.3, with our own scripts for the force constants", "known_error": "In our test of r²SCAN+rVV10 near 300 K on 14 crystals of layers or chains, and none of molecules, it was typically a factor of 1.4 from the measured value, and mostly too high."}, "notes": ["The conductivity is a mean over directions, for the perfect lattice as it is at 0 K, whether or not that survives to this temperature.", "The force constants were fitted to the forces in 70 randomly displaced supercells, with Born charges found by perturbation theory with r²SCAN.", "Across weak bonds the value is the least sure: in three layered crystals, other random supercells moved it by 11 to 24%, and the ratio of the best direction to the worst by up to 37%.", "The strongest bonds set the cubic forces' share, which says little of a loosely held atom.", "The carriers' medians are weighted by the heat that each mode carries, and that of the free path needn't be the product of the other two. These medians follow whichever modes still carry the heat, so more scattering can raise them.", "The carriers' speed along a direction is only its part that way, and the figures that name no direction are of the mean.", "Branches are counted from the lowest at each wavevector.", "The phonons' mesh has 243 wavevectors, and a listed mode's share of the heat is that of all its equivalent wavevectors together. The modes nearest Γ also stand for the longer waves that the mesh misses, so their shares, and those of the lowest frequencies, depend on the mesh.", "Tunnelling between branches is in the conductivity, and is left out of the shares of the heat and of the medians.", "The grains' walls are taken to scatter every phonon. The values by axis within one grain have the bulk crystal's tunnelling.", "An element's sites are numbered in the order in which the structure lists them.", "Wavevectors q are in the reciprocal axes of the conventional cell.", "The remaining notes are on the crystal's structure and ground state.", "The gap in r²SCAN+rVV10 is typically 20 to 30% too narrow, by our tests."], "structure": {"cell": {"a": 6.302, "b": 16.984, "c": 6.173, "beta": 100.23}, "sites": [["Si", "4e", 0.1231, 0.0644, 0.1221], ["Si", "4e", 0.3649, 0.1951, 0.3578], ["Se", "4e", 0.0084, 0.0488, 0.7524], ["Se", "4e", -0.0024, 0.6809, 0.2584], ["Se", "4e", 0.4929, 0.1918, 0.7288], ["Se", "4e", 0.4856, 0.0778, 0.2434]], "relaxed_in": "r²SCAN+rVV10", "starting_structure": "a calculated one from the Materials Cloud three-dimensional crystals database, as copied in the data set Massive Atomic Diversity"}, "values": {"conductivity_W_per_m_K": 1.2, "conductivity_by_axis_W_per_m_K": {"a": 0.63, "b": 1.3, "c": 1.7}, "isotopically_pure_conductivity_W_per_m_K": 1.2, "conductivity_in_100_nm_grains_W_per_m_K": 0.99, "conductivity_by_axis_within_one_100_nm_grain_W_per_m_K": {"a": 0.51, "b": 1.1, "c": 1.3}, "frequency_below_which_heat_is_carried_in_100_nm_grains_cm-1": {"50%": 36, "90%": 161}, "percent_of_heat_by_the_lowest_three_branches_in_100_nm_grains": 47, "lattice_thermal_diffusivity_mm2_per_s": 0.89, "isochoric_heat_capacity_MJ_per_m3_K": 1.35, "heat_carriers": {"median_free_path_nm": 14, "median_speed_km_per_s": 1.3, "median_lifetime_ps": 11, "percent_of_heat_capacity_that_carries_half_the_heat": 1.9}, "heat_carriers_along_the_best_direction": {"median_speed_km_per_s": 1.2, "median_lifetime_ps": 12, "percent_of_heat_capacity_that_carries_half_the_heat": 0.76}, "heat_carriers_along_the_worst_direction": {"median_speed_km_per_s": 0.92, "median_lifetime_ps": 13, "percent_of_heat_capacity_that_carries_half_the_heat": 0.65}, "frequency_below_which_heat_is_carried_cm-1": {"50%": 30, "90%": 153}, "percent_of_heat_by_frequency_cm-1": {"0 to 50": 69, "50 to 100": 13, "100 to 150": 7, "150 to 200": 5, "200 to 250": 1, "250 to 300": 0, "300 to 350": 0, "350 to 400": 1, "over 400": 4}, "percent_of_heat_by_branch": {"1": 22, "2": 17, "3": 16, "4": 6, "5": 4, "6": 2, "7 to 72": 33}, "modes_that_carry_the_most_heat": [{"branch": 3, "at": "q = (1/9, 0, −1/9)", "equivalent_wavevectors": 2, "frequency_cm-1": 20, "speed_km_per_s": 3.3, "lifetime_ps": 32, "percent_of_heat": 3.0}, {"branch": 3, "at": "q = (0, 0, 1/9)", "equivalent_wavevectors": 2, "frequency_cm-1": 22, "speed_km_per_s": 3.3, "lifetime_ps": 27, "percent_of_heat": 2.6}, {"branch": 2, "at": "q = (0, 1/3, 1/9)", "equivalent_wavevectors": 4, "frequency_cm-1": 15, "speed_km_per_s": 1.7, "lifetime_ps": 37, "percent_of_heat": 1.7}, {"branch": 2, "at": "q = (2/9, 0, −1/9)", "equivalent_wavevectors": 2, "frequency_cm-1": 20, "speed_km_per_s": 3.1, "lifetime_ps": 27, "percent_of_heat": 1.6}, {"branch": 2, "at": "q = (1/9, 1/3, 0)", "equivalent_wavevectors": 4, "frequency_cm-1": 14, "speed_km_per_s": 1.9, "lifetime_ps": 27, "percent_of_heat": 1.5}, {"branch": 2, "at": "q = (0, 0, 1/9)", "equivalent_wavevectors": 2, "frequency_cm-1": 13, "speed_km_per_s": 2.1, "lifetime_ps": 36, "percent_of_heat": 1.4}, {"branch": 3, "at": "q = (1/9, 0, 1/9)", "equivalent_wavevectors": 2, "frequency_cm-1": 23, "speed_km_per_s": 3.0, "lifetime_ps": 22, "percent_of_heat": 1.4}, {"branch": 1, "at": "q = (0, 0, 1/9)", "equivalent_wavevectors": 2, "frequency_cm-1": 5, "speed_km_per_s": 1.4, "lifetime_ps": 72, "percent_of_heat": 1.3}], "heat_capacity_weighted_anharmonic_linewidth_percent_of_frequency": 1.2, "cubic_forces_at_classical_thermal_displacements_percent_of_harmonic": 16, "four_phonon_percent_of_heat_carrying_phonons_scattering": 13, "tunnelling_percent_of_conductivity": 10}, "ground_state": {"method": "r²SCAN+rVV10", "program": "dft", "energy_above_hull_meV_per_atom": 0, "magnetic_order": "none"}, "notes_on_the_results": {"notes": ["The conductivity would be 17% higher without four-phonon scattering, and 1% lower in the relaxation-time approximation.", "Our own correction for the longest sound waves, which phono3py's mesh samples poorly, gives 9% of the conductivity.", "Tunnelling isn't calculated again for the mean values without four-phonon scattering, with one isotope of each element and in grains, but is held at 0.12 W/(m K).", "By the fitted force constants, the lowest optical mode at Γ is 28 cm⁻¹, with 87% of its kinetic energy on Se (40% on Se3 and 27% on Se4) and 13% on Si (12% on Si2); and the lowest mode of the waves that double the cell, at q = (0, 1/2, 0), is 16 cm⁻¹, moving the atoms mostly along a, with 86% of its kinetic energy on Se (25% on Se3 and 23% on Se4) and 14% on Si. Under 40 cm⁻¹ the fit can be off by tens of cm⁻¹, and can hide a weak instability.", "A separate calculation of its harmonic spectrum, by frozen waves, found no imaginary mode at its own wavevectors."]}, "run_times": {"this_property": ["Drawing of randomly displaced supercells: 3 s on 4 vCPUs (AMD EPYC).", "r²SCAN+rVV10 single point, 74 runs: from 15 s (72 atoms, 3 k-points) to 83 s (120 atoms, 4 k-points) on 16 vCPUs, summing to 41 min.", "r²SCAN DFPT permittivity and Born charges with their ground state (24 atoms, 30 k-points, further k-points of its own for the field's response): 68 s on 16 vCPUs (AMD EPYC).", "phono3py and FourPhonon, phonon Boltzmann transport with three-phonon scattering and randomly sampled four-phonon processes, after a fit of force constants to given forces (24 atoms, 243 three-phonon q-points): 7.0 min on 16 vCPUs (AMD EPYC).", "Together these used 13 vCPU-hours."]}}